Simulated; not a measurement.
{"formula": "ZnAs", "space_group": "Pbca", "property": "point defect", "of": {"defect": "C on As's site"}, "method": {"name": "r²SCAN supercell at one k-point, searched from several starting structures in PBEsol, corrected for its size, and set against HSE06's band edges", "program": "VASP 6.6.1, with our DFT code for the band edges and the permittivity, and pydefect 0.10.1 for the correction", "known_error": "Twenty-four acceptors' levels were 0.26 eV from measured ones on average, and mostly too deep; formation energies were 0.5 eV off for Schottky and Frenkel pairs, nearly all in halides, and a like calculation of neutral oxygen vacancies was 0.8 eV off."}, "notes": ["Charges from +1 to −1 were calculated, in a supercell of 64 atoms whose images lie 11.4 Å apart. There, at one mean-value k-point, away from Γ, VASP relaxed ten defect structures with PBEsol, and then, with r²SCAN, the best at each charge that the defect held. A relaxation stops, often at its first step in the second functional, once it is predicted to gain under 4 meV more in the first or 8 meV in the second, and that gain is counted. One that runs out of steps may have up to 50 meV left. The size correction (after Kumagai and Oba) uses a static permittivity of 21 to 25 by axis.", "Only the nearest neighbours are listed, so longer bonds may be left out."], "caution": "Some of these results are doubtful; see the notes after them.", "structure": {"cell": {"a": 5.676, "b": 7.24, "c": 7.563}, "sites": [["Zn", "8c", 0.0361, 0.1149, 0.1333], ["As", "8c", 0.1367, 0.5738, 0.8991]], "relaxed_in": "r²SCAN", "starting_structure": "a measured one from the Crystallography Open Database"}, "values": {"host_band_gap_eV": 0.9, "stable_charges": [0, -1], "transition_levels": [{"charges": "0/-1", "above_valence_band_eV": 0.01, "below_conduction_band_eV": 0.9, "kind": "shallow acceptor"}], "formation_energy_with_fermi_level_at_valence_band_top_eV": {"0": 3.07, "-1": 3.08}, "formation_energy_with_fermi_level_in_mid_gap_eV": 2.63, "growth_for_these_energies": {"favours_the_defect": "most", "chemical_potentials_from_elements_at_0_K_eV": {"C": 0.0, "As": -0.23}, "in_equilibrium_with": ["the phases into which the crystal would decompose, in its place", "elemental C", "solid Zn₃As₂ from the Materials Project", "solid ZnAs₂ from the Materials Project"]}}, "ground_state": {"method": "r²SCAN", "program": "our DFT code", "energy_above_hull_meV_per_atom": 23, "magnetic_order": "none"}, "notes_on_the_results": {"notes": ["Aligned by the mean electrostatic potential, HSE06's valence-band top lies 0.16 eV below r²SCAN's, and its conduction-band bottom 0.13 eV above r²SCAN's, whose gap is 0.62 eV with the supercell's settings. Unless it is said below, a deep level stays put while those edges move, so its depth changes by that edge's shift.", "The level (0/−1) is shallow: no deeper state of its hole was found by a search that began in PBEsol, and a hydrogen-like model with a calculated band mass of 0.32 free-electron masses binds it by under 0.01 eV.", "At a charge of −1, it has 1 As at 2.03 Å and 4 Zn at 2.07 to 2.26 Å, where As had 1 As at 2.43 Å and 4 Zn at 2.47 to 2.66 Å.", "These energies put the crystal 23 meV per atom above its competing phases of other formulas, which is within the functional's error, so it is taken as level with them, which narrows the chemical potentials' range or fixes them.", "With the Fermi level at the valence-band top, the formation energy is 4.40 eV at a charge of +1. By these runs that charge is never stable, and in a larger cell the defect may not keep it.", "The remaining notes are on the crystal's structure and ground state.", "At its size, the gap in r²SCAN is typically 20 to 40% too narrow, by our tests, and can be under half the real one."]}, "run_times": {"this_property": ["Our DFT code, r²SCAN single point (16 atoms, 36 k-points): 6 s on 4 vCPUs (Intel Xeon 6975P-C).", "Our DFT code, HSE06 single point with band energies (16 atoms, 54 k-points, bands at 7 k-points): 4.7 min on 16 vCPUs (AMD EPYC).", "Our DFT code, r²SCAN single point with band energies (16 atoms, 64 k-points, bands at 4 k-points): 10 s on 4 vCPUs (Intel Xeon 6975P-C).", "Our DFT code, r²SCAN DFPT Γ-point phonons, permittivity and Born charges with their ground state (16 atoms, 72 k-points, 336-point k-mesh for the density and further k-points of its own for the field's response): 9 s on one H100 GPU.", "pydefect, finite-size charge corrections, 9 runs: 2 to 3 s each on 4 vCPUs (AMD EPYC), summing to 23 s.", "Its runs, timed or not, include those on the perfect crystal, and any on an element, but not those behind its hull of competing phases."]}}